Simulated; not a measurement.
{"subject": "Segregation of Ge in place of Al to the Σ3 (112)[1-10] symmetric tilt boundary of RhAl (CsCl type)", "series": ["Guests in place of Al at the Σ3 (112)[1-10] symmetric tilt boundary of RhAl (CsCl type), in which the guest changes", "Ge in place of Al at the grain boundaries of RhAl (CsCl type), in which the boundary changes"], "method": "Plane-wave PAW r²SCAN in our DFT code, at a cutoff of 450 eV, with no spin–orbit coupling, zero-point energy or entropy. The periodic cell has 192 sites and one guest for every 0.87 nm² of the boundary, 9.9 Å from its images. Its size is fixed, and its second boundary, whose atoms are held, is 14.8 Å away. The learned potential PET-MAD proposed forms at the boundary from 30 starts. r²SCAN relaxed 3 of those forms, mostly the likeliest to be lowest. The perfect crystal, in a cell of 128 sites, was searched likewise. Throughout, the perfect crystal included, the guest replaces one Al atom. It may prefer another sort of site, which isn't compared here. A guest beside a vacancy wasn't tried, and a large one may lie lower there. Relaxations ran to 0.015 eV/Å, looser than the program's default, on 4 k-points with a Gaussian smearing of 0.25 eV. Each energy is a single point on 22 k-points, at a smearing of 0.15 eV, with a search for lower electronic states, extrapolated to no smearing. In those the program solves a few k-points and interpolates to the rest, which isn't its default, and the search's trials take a coarser mesh. The other cells' meshes are about as dense. The other methods are such single points on r²SCAN's lowest structures, scaled to their own volume of RhAl: PBEsol (360 eV, lengths × 0.9977) and RPBE (360 eV, lengths × 1.0142). Neighbours are an element's atoms up to 1.25 times as far as its nearest. A segregation energy is a form's energy less that of the guest's lowest form in the perfect crystal, so a negative one means that the boundary binds it. Whether the guest would dissolve or precipitate isn't tested.", "known_errors": "In our tests on 6 cases in conducting compounds, twice the area moved the lowest segregation energy by 0.03 eV on average (3% of the mean size, and at most 0.05 eV), and the change in the work of separation by 0.02 eV on average (2% of the mean size, and at most 0.03 eV). Harder searches on other potentials found a form over 0.05 eV lower, in the bulk or at the boundary, in 1 of 20 random cases, and on the faces in 1 of 20. The wider cells were of NiAl, RuAl and TiN, the searches were in those, ZrN and TaN, and neither had a silicide or an antisite.", "lab_check": "Too few measurements could be compared to pass or fail our segregation energies in conducting compounds. Against the only one, a loosely measured free energy in NiAl, r²SCAN bound the guest too strongly, by 438% of the measured size.", "clean_boundary": {"method": "r²SCAN", "crystal": "CsCl type", "sigma": 3, "disorientation_deg": 60.0, "energy_J_m2": 0.646, "excess_volume_A": 0.18, "work_of_separation_J_m2": 3.93, "roomiest_hole_radius_A": 1.9, "roomiest_hole_radius_in_the_bulk_A": 1.67, "repeat_in_coincidence_cells": 1, "found_by": "A search of 1,212 trials on interatomic potentials, ranked by the learned PET-MAD, varied the grains' slide, the boundary's number of atoms and its repeat, at the crystal's composition. r²SCAN relaxed the lowest candidates, and this is the lowest of those that ended soundly, or the simplest that ties with it."}, "in_the_perfect_crystal": [{"form": "in place of Al", "r²SCAN": {"site_without_the_guest": {"neighbours": "8 Rh at a mean 2.58 Å and 6 Al at a mean 2.98 Å", "Voronoi_volume_A3": 13.2}, "guest_to_neighbours_A": {"Rh": [2.56, 2.56, 2.56, 2.56, 2.56, 2.56, 2.56, 2.56], "Al": [3.01, 3.01, 3.01, 3.01, 3.01, 3.01]}, "guest_Voronoi_volume_A3": 13.1, "largest_move_of_the_host_A": 0.03, "guest_Bader_charge_e": 0.38}}], "at_the_boundary": [{"form": "in place of Al, 1.3 Å from the plane", "such_places_per_nm2": 9.2, "r²SCAN": {"site_without_the_guest": {"neighbours": "7 Rh at a mean 2.59 Å and 6 Al at a mean 2.93 Å", "Voronoi_volume_A3": 13.7}, "guest_to_neighbours_A": {"Rh": [2.53, 2.56, 2.56, 2.58, 2.58, 2.6, 2.6], "Al": [2.67, 2.96, 2.96, 3.03, 3.08, 3.08]}, "guest_Voronoi_volume_A3": 13.7, "largest_move_of_the_host_A": 0.05, "guest_Bader_charge_e": 0.19, "segregation_energy_eV": -0.54}}, {"form": "in place of Al, on the plane (the roomiest site)", "such_places_per_nm2": 4.6, "r²SCAN": {"site_without_the_guest": {"neighbours": "8 Rh at a mean 2.64 Å and 6 Al at a mean 3.03 Å", "Voronoi_volume_A3": 14.2}, "guest_to_neighbours_A": {"Rh": [2.54, 2.56, 2.64, 2.64, 2.65, 2.65, 2.65, 2.65], "Al": [3.06, 3.06, 3.07, 3.07, 3.07, 3.08]}, "guest_Voronoi_volume_A3": 14.1, "largest_move_of_the_host_A": 0.04, "guest_Bader_charge_e": 0.3, "segregation_energy_eV": -0.44}}, {"form": "in place of Al, 2.5 Å from the plane (the tightest site)", "such_places_per_nm2": 9.2, "r²SCAN": {"site_without_the_guest": {"neighbours": "8 Rh at a mean 2.59 Å and 6 Al at a mean 2.98 Å", "Voronoi_volume_A3": 13.3}, "guest_to_neighbours_A": {"Rh": [2.49, 2.49, 2.53, 2.59, 2.59, 2.62, 2.62, 2.62], "Al": [2.96, 2.96, 3.03, 3.04, 3.06, 3.06]}, "guest_Voronoi_volume_A3": 13.2, "largest_move_of_the_host_A": 0.05, "guest_Bader_charge_e": 0.39, "segregation_energy_eV": -0.27}}], "lowest_form": {"segregation_energy_eV": {"r²SCAN": -0.54, "PBEsol": -0.51, "RPBE": -0.5}, "agreement": "The methods agree on the sign. In r²SCAN, PBEsol and RPBE the boundary binds the guest. They span 0.04 eV, or 7% of the largest.", "second_code": "On the same structures and the relaxations' k-points, VASP's r²SCAN differs from our DFT code's by -0.007 eV, or 1.3% of the value."}, "cohesion": {"method": "The cell is parted at the weakest cut that was found for the clean boundary (others may be as weak) by 13 Å of vacuum, with a dipole correction, and relaxed. The change in the work of separation is the guest's energy on the faces less that in its lowest form at the boundary (Rice and Wang's measure), so a positive one strengthens it and a negative one embrittles it. This is ideal brittle parting, with no plasticity, and it matters only as far as the guest gathers there. r²SCAN relaxed 2 of the potential's forms on the faces.", "lab_check": "Too few measurements could be compared to pass or fail our changes to cohesion in conducting compounds. r²SCAN had the right sign for 0 of 2 guests that mechanical tests find to strengthen NiAl's boundaries, or for 2 of 2 with the guest left where the cut finds it. No other compound was checked.", "with_the_guest_in_its_lowest_form_on_or_just_under_either_face": {"form": "in place of Al, in the outermost plane of a face that ends in Al and Rh", "r²SCAN": {"site_without_the_guest": {"neighbours": "5 Rh at a mean 2.55 Å and 3 Al at a mean 2.92 Å"}, "guest_to_neighbours_A": {"Rh": [2.53, 2.55, 2.55, 2.56, 2.6], "Al": [2.96, 2.96, 2.99]}, "largest_move_of_the_host_A": 0.05, "guest_Bader_charge_e": 0.2, "change_in_work_function_eV": 0.05, "segregation_energy_eV": -1.66}, "change_in_work_of_separation_eV_per_guest": {"r²SCAN": -1.12, "PBEsol": -1.0, "RPBE": -1.04}, "at_this_coverage": {"r²SCAN": {"J_m2": -0.21, "percent_of_the_clean_work": -5.3}}, "agreement": "The methods agree on the sign. In r²SCAN, PBEsol and RPBE it lowers the work of separation of the boundary. They span 0.12 eV, or 11% of the largest."}, "with_the_guest_left_where_that_cut_finds_it": "the same form"}, "structure": {"about": "The lowest form at the boundary, relaxed in r²SCAN, in Å, from the guest outwards. The boundary is normal to z.", "cell": [[8.425, 5.159, 0.0], [-8.425, 5.159, 0.0], [0.0, 0.0, 29.547]], "atoms": "Ge 0.00 0.00 0.00; Rh 0.00 -2.52 -0.08; Rh 2.09 0.88 -1.19; Rh -2.09 0.88 -1.19; Rh 0.00 -0.79 -2.46; Rh 0.00 2.58 -0.07; Rh -2.09 -0.83 1.31; Rh 2.09 -0.83 1.31; Al 0.00 0.05 2.67; Al 2.13 -1.69 -1.19; Al -2.13 -1.69 -1.19; Al 0.00 1.79 -2.44; Al -2.13 1.78 1.34; Al 2.13 1.78 1.34; Rh 0.00 -2.52 2.69; Rh 0.00 2.64 2.70; Al 0.00 -3.38 -2.42; Al 2.11 0.07 -3.63; Al -2.11 0.07 -3.63; Al -2.10 -3.41 1.32; Al 4.21 0.02 -0.03; Al -4.21 0.02 -0.03; Al 2.11 -3.41 1.32; Al 2.10 3.49 -1.16; Al -2.10 3.49 -1.16; Rh 2.11 0.91 3.82; Rh -2.11 0.91 3.82; Al 2.10 -1.65 3.80; Al -2.10 -1.65 3.80; Rh 2.10 -2.52 -3.64; Rh -2.11 -2.52 -3.64; Rh -4.22 -2.54 -0.06; Rh 4.22 -2.54 -0.06; Rh 4.21 -0.80 -2.46; Rh -4.21 -0.80 -2.46; Rh 0.00 0.93 -4.86; Rh 2.11 2.64 -3.64; Rh -2.11 2.64 -3.64; Al 4.21 0.04 2.66; Al -4.21 0.04 2.66; Rh 0.00 4.36 -2.46; Al 0.00 -1.65 -4.86; Al 0.00 -5.15 -0.02; Rh 0.00 -0.78 5.09; Al 4.21 1.77 -2.41; Al -4.21 1.77 -2.41; Al 0.00 1.79 5.05; Al 2.11 3.51 3.80; Al -2.11 3.51 3.80; Rh -4.20 -2.52 2.69; Rh 4.20 -2.52 2.69; Al 0.00 -5.12 2.66; Al 0.00 3.51 -4.86; Al 0.00 -3.37 5.05; Rh 0.00 -4.23 -4.86; Rh 2.10 -0.79 -6.07; Rh -2.11 -0.79 -6.07; Rh 6.32 0.89 -1.20; Rh -6.32 0.89 -1.20; Rh -6.31 -0.82 1.31; Rh 4.21 0.93 -4.86; Rh -4.22 0.93 -4.86; Rh 6.32 -0.82 1.31; Al 2.11 0.08 6.26; Al -2.11 0.08 6.26; Al 4.21 -1.65 -4.86; Al -4.21 -1.65 -4.86; Rh 4.21 -0.78 5.09; Rh -4.21 -0.78 5.09; Al 2.10 1.79 -6.08; Al -2.11 1.79 -6.08; Rh 0.00 4.38 5.10; Al 4.21 1.79 5.04; Al -4.22 1.79 5.04; Rh 2.10 -2.50 6.27; Rh -2.11 -2.50 6.27; Rh 2.11 2.65 6.27; Rh -2.11 2.65 6.27; Al 2.10 -3.37 -6.08; Al -2.11 -3.37 -6.08; Al 6.32 0.07 -3.63; Al 0.00 0.08 -7.29; Al -6.32 0.07 -3.63; Rh 6.32 0.91 3.83; Rh -6.32 0.91 3.83; Rh 0.00 0.95 7.49; Al 0.00 -1.64 7.49; Rh 0.00 -2.50 -7.28; Rh 0.00 2.65 -7.28; Al 0.00 3.52 7.49; Al 4.21 0.08 -7.29; Al -4.22 0.08 -7.29; Rh 0.00 -4.21 7.49; Rh 4.21 0.95 7.49; Rh -4.22 0.95 7.49; Al 4.21 -1.64 7.49; Al -4.21 -1.64 7.49; Rh 4.21 -2.50 -7.28; Rh -4.22 -2.50 -7.28; Rh 6.31 -0.79 -6.07; Rh -6.32 -0.79 -6.07; Rh 2.10 0.95 -8.51; Rh -2.11 0.95 -8.51; Al 0.00 -5.08 -7.29; Al 6.32 0.08 6.26; Al -6.32 0.08 6.26; Al 2.10 -1.64 -8.52; Al -2.11 -1.64 -8.52; Rh 2.10 -0.77 8.70; Rh -2.11 -0.77 8.70; Al 2.10 1.80 8.70; Al -2.11 1.80 8.70; Al 2.10 3.52 -8.52; Al -2.11 3.52 -8.52; Al 2.10 -3.35 8.70; Al -2.11 -3.35 8.70; Rh -0.01 -0.77 -9.69; Al -0.01 1.81 -9.73; Al 0.00 0.09 9.92; Rh 0.00 -2.50 9.91; Rh 0.00 2.66 9.91; Al -0.01 -3.34 -9.73; Rh 4.21 -0.77 -9.68; Rh -4.22 -0.77 -9.68; Rh -0.01 4.39 -9.68; Rh 6.31 0.95 -8.51; Rh -6.32 0.95 -8.51; Al 4.21 1.81 -9.73; Al -4.22 1.81 -9.73; Al 4.21 0.09 9.91; Al -4.22 0.09 9.91; Rh 6.32 -0.78 8.70; Rh -6.32 -0.78 8.70; Rh 4.21 -2.50 9.91; Rh -4.22 -2.50 9.91; Al 0.00 -5.07 9.92; Al 2.10 0.10 -10.98; Al -2.11 0.10 -10.98; Rh 2.10 0.95 11.13; Rh -2.11 0.95 11.13; Rh 2.10 -2.47 -10.95; Rh -2.11 -2.47 -10.95; Al 2.10 -1.63 11.14; Al -2.11 -1.63 11.14; Rh 2.10 2.69 -10.95; Rh -2.11 2.69 -10.95; Al 2.10 3.53 11.14; Al -2.11 3.53 11.14; Rh -0.01 0.97 -12.09; Al -0.01 -1.59 -12.12; Rh -0.01 -0.77 12.31; Al -0.01 1.82 12.36; Al -0.01 3.57 -12.12; Al 6.31 0.10 -10.98; Al -6.32 0.10 -10.98; Rh -0.01 -4.19 -12.09; Al -0.01 -3.34 12.36; Rh 4.21 0.97 -12.09; Rh 6.31 0.95 11.13; Rh -4.22 0.97 -12.09; Rh -6.32 0.95 11.13; Al 4.21 -1.59 -12.12; Al -4.22 -1.59 -12.12; Rh 4.21 -0.77 12.31; Rh -4.22 -0.77 12.31; Rh -0.01 4.39 12.31; Al 4.21 1.82 12.36; Al -4.22 1.82 12.36; Rh 2.10 -0.73 -13.46; Rh -2.11 -0.73 -13.46; Al 2.10 1.84 -13.46; Al -2.11 1.84 -13.46; Al 2.10 0.10 13.61; Al -2.11 0.10 13.61; Rh 2.10 -2.46 13.58; Rh -2.11 -2.46 13.58; Rh 2.10 2.70 13.58; Rh -2.11 2.70 13.58; Al 2.10 -3.31 -13.46; Al -2.11 -3.31 -13.46; Rh -0.01 0.97 14.71; Al -0.01 -1.59 14.75; Rh 6.31 -0.73 -13.46; Rh -6.33 -0.73 -13.46; Al 6.31 0.10 13.61; Al -6.32 0.10 13.61; Al -0.01 3.57 14.75; Rh -0.01 -4.19 14.71; Rh 4.21 0.97 14.71; Rh -4.22 0.97 14.71; Al 4.21 -1.59 14.75; Al -4.22 -1.59 14.75"}, "run_times": ["relaxations with the learned potential PET-MAD, which propose the guest's sites, 3 runs (128 to 192 atoms): 59 to 116 s each on 16 vCPUs (AMD EPYC, Intel Xeon).", "r²SCAN relaxation in our DFT code, 7 runs (128 to 192 atoms): 104 to 521 s each on 8 vCPUs (AMD EPYC, Intel Xeon).", "r²SCAN single point, with a search for lower electronic states, in our DFT code, 2 runs (128 to 192 atoms): 32 to 67 s each on one H100.", "r²SCAN single point, with a search for lower electronic states, in our DFT code, 4 runs (128 to 192 atoms): 216 to 1,310 s each on 16 vCPUs (AMD EPYC, Intel Xeon).", "PBEsol stresses of the perfect crystal, for its lattice, in our DFT code (2 atoms): 10 s on 16 vCPUs (AMD EPYC).", "PBEsol single point, with a search for lower electronic states, in our DFT code (128 atoms): 68 s on 16 vCPUs (AMD EPYC).", "PBEsol single point, with a search for lower electronic states, in our DFT code, 5 runs (128 to 192 atoms): 21 to 31 s each on one H100.", "RPBE stresses of the perfect crystal, for its lattice, in our DFT code (2 atoms): 8 s on 16 vCPUs (AMD EPYC).", "RPBE single point, with a search for lower electronic states, in our DFT code (128 atoms): 76 s on 16 vCPUs (AMD EPYC).", "RPBE single point, with a search for lower electronic states, in our DFT code, 2 runs (128 to 192 atoms): 17 to 28 s each on one H200.", "r²SCAN single point, with a search for lower electronic states, in our DFT code, 2 runs (192 atoms): 46 to 66 s each on one H200.", "RPBE single point, with a search for lower electronic states, in our DFT code, 3 runs (192 atoms): 26 to 38 s each on one H100.", "r²SCAN relaxation in our DFT code, 2 runs (192 atoms): 16 to 23 s each on one H100.", "r²SCAN relaxation in our DFT code, 2 runs (192 atoms): 260 to 380 s each on 16 vCPUs (AMD EPYC)."]}